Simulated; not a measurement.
{"formula": "C16H12FeN8", "space_group": "C2/c", "property": "relaxed structure and formation energy", "method": {"name": "r²SCAN+rVV10", "program": "dft", "known_error": "On molecular and organic crystals with hydrogen in our tests, none with a Hubbard U, it put 14 formation energies 0.1 eV per atom below their measured enthalpies, and made volumes 5% too small, on average. Its competing phases and elements may have used any of our builds. Put on one zero, their energies agreed within 0.13 meV per atom in nine of ten, but about one magnetic run in fifty ended in another state."}, "notes": ["The hull is built from a list of measured and predicted phases of these elements, in the same method. Most of those were relaxed by a learned potential and then loosely by DFT, which in a few left the potential's cell as it was.", "In our tests the cohesive energies of 22 transition metals missed by 0.4 eV per atom on average, and a compound carries its elements' errors in proportion.", "The formation energy leaves out zero-point energy, which matters with so much hydrogen.", "An organic compound can lie far above the hull and still keep, since its bonds change only over high barriers.", "The groups are judged by their atoms' distances, and leave out bonds to metals.", "A label such as C1 counts that element's sites, in the structure's order.", "Our list of phases has no other structure of this formula, so none was compared.", "The gap in r²SCAN+rVV10 is typically 20 to 30% too narrow, by our tests."], "caution": "Some of these results are doubtful; see the notes after them.", "structure": {"cell": {"a": 7.905, "b": 15.961, "c": 12.684, "beta": 97.89}, "sites": [["Fe", "4e", 0, 0.1052, 0.25], ["C", "8f", 0.024, 0.2544, 0.5767], ["C", "8f", 0.0754, 0.2744, 0.2232], ["C", "8f", 0.1337, 0.2414, 0.8729], ["C", "8f", 0.1552, 0.346, 0.1912], ["C", "8f", 0.1986, 0.1617, 0.8566], ["C", "8f", 0.2227, 0.3098, 0.8407], ["C", "8f", 0.196, 0.0209, 0.6313], ["C", "8f", 0.1962, 0.0826, 0.473], ["N", "8f", 0.1352, 0.1968, 0.2054], ["N", "8f", 0.1388, 0.0204, 0.1936], ["N", "8f", 0.2274, 0.4328, 0.4317], ["N", "8f", 0.1375, 0.1006, 0.3867], ["H", "8f", 0.0102, 0.227, 0.497], ["H", "8f", 0.0527, 0.3207, 0.5705], ["H", "8f", 0.1025, 0.4071, 0.2032], ["H", "8f", 0.1343, 0.106, 0.88], ["H", "8f", 0.134, 0.2239, 0.6229], ["H", "8f", 0.1788, 0.3729, 0.8522]], "relaxed_in": "r²SCAN+rVV10", "before_relaxation": {"source": "a measured one from the Crystallography Open Database", "space_group": "C2/c", "cell": {"a": 7.427, "b": 16.682, "c": 13.601, "beta": 96.41}, "sites": [["Fe", "4e", 0, 0.0935, 0.25], ["C", "8f", 0.042, 0.2447, 0.5649], ["C", "8f", 0.0796, 0.2718, 0.2223], ["C", "8f", 0.1204, 0.2364, 0.8796], ["C", "8f", 0.1604, 0.3419, 0.1934], ["C", "8f", 0.19, 0.1628, 0.8569], ["C", "8f", 0.2085, 0.3032, 0.8485], ["C", "8f", 0.2296, 0.0173, 0.6152], ["C", "8f", 0.2413, 0.0672, 0.4626], ["N", "8f", 0.1455, 0.1993, 0.2007], ["N", "8f", 0.1639, 0.0127, 0.1775], ["N", "8f", 0.1812, 0.4469, 0.4484], ["N", "8f", 0.1859, 0.0839, 0.3841], ["H", "8f", 0.0292, 0.2099, 0.5084], ["H", "8f", 0.0518, 0.2992, 0.5434], ["H", "8f", 0.1133, 0.3916, 0.2081], ["H", "8f", 0.1351, 0.116, 0.8759], ["H", "8f", 0.1492, 0.2304, 0.6074], ["H", "8f", 0.1631, 0.3533, 0.8629]]}}, "values": {"formation_energy_eV_per_atom": 0.046, "energy_above_hull_meV_per_atom": 224, "cohesive_energy_eV_per_atom": 5.22, "band_gap_eV": 1.51, "gap_is_direct": true, "least_direct_gap_eV": 1.51, "density_g_per_cm3": 1.56, "volume_Å3_per_atom": 10.71, "magnetic_order": "none", "list_of_orders": [{"order": "spins opposed in none of the Fe–Fe pairs at 7.18 Å, all at 7.90 Å and half at 8.39 Å (3.4 μB on Fe)", "energy_meV_per_magnetic_atom": -0.2}, {"order": "parallel spins (3.4 μB on Fe)", "energy_meV_per_magnetic_atom": 0}, {"order": "spins opposed in none of the Fe–Fe pairs at 7.18 Å, none at 7.90 Å and all at 8.39 Å (3.4 μB on Fe)", "energy_meV_per_magnetic_atom": 0.5}, {"order": "spins opposed in all of the Fe–Fe pairs at 7.18 Å, all at 7.90 Å and half at 8.39 Å (3.4 μB on Fe)", "energy_meV_per_magnetic_atom": 9.2}], "covalent_groups_of_non_metals_per_formula_unit": {"C12H12N2": 1, "C2N3": 2}, "dimensions_of_bonding": 1, "is_polar": false, "nearest_neighbours_Å": {"C–H": 1.08, "C–N": 1.16, "C–C": 1.38, "Fe–N": 1.92}, "neighbours": {"Fe": "6 N (2 at 1.92 and 4 at 1.94 Å) [FeN₆ octahedron, angles 82 to 93°]", "C1": "3 H at 1.09 Å and 1 C at 1.49 Å", "C2": "1 N at 1.35 Å and 2 C at 1.39 and 1.45 Å", "C3": "3 C (1 at 1.39, 1 at 1.40 and 1 at 1.49 Å)", "C4 and C5": "1 H at 1.08 to 1.09 Å and 2 C at 1.38 to 1.40 Å (C–C–C 119 to 120°)", "C6": "1 H at 1.08 Å, 1 N at 1.34 Å and 1 C at 1.39 Å (N–C–C 124°)", "C7 and C8": "2 N at 1.16 to 1.30 Å (175° apart)", "N1": "2 C at 1.34 and 1.35 Å (119° apart) and 1 Fe at 1.94 Å", "N2 and N4": "1 C at 1.16 to 1.17 Å and 1 Fe at 1.92 to 1.94 Å (C–N–Fe 159 to 164°)", "N3": "2 C at 1.30 Å (119° apart)", "H1, H2, H3, H4, H5 and H6": "1 C at 1.08 to 1.09 Å"}, "lowest_mixture_of_other_formulas": [{"formula": "C", "share_of_atoms": 0.372}, {"formula": "C3H6N6", "space_group": "P2_1/c", "share_of_atoms": 0.304, "formation_energy_eV_per_atom": -0.23}, {"formula": "NH3", "space_group": "P2_13", "share_of_atoms": 0.27, "formation_energy_eV_per_atom": -0.365, "structure_is_from": "the Materials Project"}, {"formula": "FeN", "space_group": "F-43m", "share_of_atoms": 0.054, "formation_energy_eV_per_atom": -0.187, "structure_is_from": "the Materials Project"}], "energy_above_that_mixture_meV_per_atom": 224}, "measured": ["The calculation began from the structure of COD 1559916 (Setifi et al., Journal of Molecular Structure, 2018, doi:10.1016/j.molstruc.2018.07.049)."], "notes_on_the_results": {"notes": ["DFT reaches this structure both by itself and after a learned potential has taken the relaxation's first steps. No distortion of lower symmetry was looked for, except any that an order of spins or orbitals brings, so the crystal may be unstable against one.", "The crystal's relaxation moved far from the starting structure.", "Its volume ends 5% smaller and its cell's c ends 7% shorter than in the measured structure from which it began. The calculation leaves out thermal and zero-point expansion.", "An atom of Fe has a shortest bond of 1.92 Å, against 2.13 in the starting structure. So it may have ended in a lower spin state than the real crystal's, and then the structure, moments and gap aren't the real one's.", "The strongest bonds, judged by their lengths, form chains, and the shortest contact between those is C–H at 2.63 Å. Between atoms other than H it is C–C at 3.20 Å.", "The formation energy is relative to ferromagnetic bcc Fe, graphite, N₂ molecules and H₂ molecules.", "This is the lowest state found from 21 collinear starts. The list's distances and energies, per Fe, are from rougher runs with fewer k-points, on one structure close to the final one. With the two compared states relaxed and with the full k-points, this state lies 168 meV per Fe below parallel spins. The list leaves out further states, from +9.6 up.", "The band gap is direct, at a point near k = (0.45, 0.03, −0.32). Here k is in the reciprocal axes of the conventional cell."]}, "run_times": {"relaxation_and_ground_state": ["The learned potential PET-OMat, first guess at the structure, which DFT may not use (74 atoms): 39 s on 4 vCPUs (AMD EPYC).", "r²SCAN+rVV10 single point, 33 runs: from 8 s (74 atoms, 30 k-points, light settings) to 2.0 min (148 atoms, 54 k-points, spin-polarised, light settings) on 16 vCPUs (AMD EPYC), summing to 24 min.", "r²SCAN+rVV10 relaxation, 22 runs: from 16 s (74 atoms, 24 k-points, 2 steps) to 3.1 min (148 atoms, 12 k-points, spin-polarised, 17 steps) on 16 vCPUs (AMD EPYC), summing to 27 min.", "r²SCAN+rVV10 single point with band energies, 3 runs (74 atoms, 12 k-points): from 22 s (bands at 30 k-points) to 29 s (bands at 54 k-points) on 16 vCPUs (AMD EPYC), summing to 76 s.", "Together these used 14 vCPU-hours."]}}